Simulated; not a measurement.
{"material": "amorphous Si₈₄Zr₁₆ oxynitride with 57% N", "family": "silicate glasses and oxynitrides", "design": {"base": "Si", "second": "Zr", "second_percent": 16, "third": null, "third_percent": 0, "fourth": null, "fourth_percent": 0, "nitrogen": 57}, "nominal_atomic_percent": {"N": 34.7, "O": 26.18, "Si": 32.86, "Zr": 6.26}, "method": "One cell of this glass, which learned potentials quenched from the melt and DFT then relaxed. One cell's values scatter about the glass's. Springs kept the hot anions from pairing. So fast a quench leaves more disorder than a real glass has, and the composition may really crystallise or unmix. VASP then calculated the cells in r²SCAN+rVV10 at one k-point, without spin. A cell counts as relaxed if no force is over 0.15 eV/Å. A learned potential proposes how the ions follow a strain or a field, and directions in which it slides are pinned. That can leave one cell's modulus a fifth too high. The moduli are Voigt's averages, an upper bound. Neighbours are counted within 1.32 times the cation's usual distance to its three nearest anions, and their means are over the cations. The mean bond length averages each kind of bond's median. The formation energy is from the elements' crystals and molecules, whose runs had their own cutoff and k-meshes, with no correction. The electrons' responses are plain r²SCAN's. The spectrum is of independent electrons on a finer mesh, with the empty bands raised by HSE06's shift. Tauc's line is fitted where α is 30,000 to 200,000 per cm, and no gap is given where it ends well below the cells' lowest transitions. The index is at 633 nm, from ε∞ in a finite field, with that spectrum's dispersion.", "check_against_measurements": {"summary": "Against measurements on dense films and bulk glasses of oxides and oxynitrides, this method's mean error, and its root-mean-square error in a change, were: density 1% low and 5% (45 cases); Young's modulus 18% low and 21% (29 cases); index 1% high and 3% (34 cases); dielectric constant κ 3% low and 37% (76 cases); Tauc gap 13% low and 23% (31 cases, and 1 with no value). Over amorphous materials of all sorts, they were 1% high and 2% for 50 bond lengths, and 1% high and 13% for 53 coordination numbers. No formation energy or thermal conductivity was compared.", "properties": {"density": {"bar": "met", "least_change_taken_as_resolved": "12%"}, "Young's modulus": {"bar": "missed, with an error in a change of 21% (23% among films), against a bar of 11% and 64% for predicting no change", "least_change_taken_as_resolved": "26%"}, "refractive index": {"bar": "missed, with an error in a change of 4.1% among films, against a bar of 3.5% and 19% for predicting no change", "least_change_taken_as_resolved": "7%"}, "dielectric constant κ": {"bar": "missed, with an error in a change of 37% (45% among films), against a bar of 15% and 90% for predicting no change", "least_change_taken_as_resolved": "57%"}, "Tauc gap": {"bar": "missed, with an error in a change of 23%, against a bar of 9% and 39% for predicting no change", "least_change_taken_as_resolved": "26%"}, "mean bond length": {"bar": "missed, with an error in a change of 2.7% among films, against a bar of 2% and 22% for predicting no change", "least_change_taken_as_resolved": "4%"}, "mean coordination number": {"bar": "missed, with an error in a change of 13% (15% among films), against a bar of 10% and 69% for predicting no change", "least_change_taken_as_resolved": "17%"}}}, "atoms_in_the_cell": {"N": 34, "O": 25, "Si": 32, "Zr": 6}, "density_g_per_cm3": 3.259, "youngs_modulus_gpa": 163.478, "mean_coordination": 4.184, "mean_bond_length_angstrom": 1.791, "formation_energy_ev_per_atom": -1.863, "bulk_modulus_gpa": 110.251, "shear_modulus_gpa": 65.241, "failures": [], "structure_from_the_learned_potential": {"cubic_cell_side_angstrom": 10.582, "positions_angstrom": {"N": [[4.59, 2.98, 10.156], [7.807, 2.242, 3.496], [1.347, 5.052, 2.294], [5.886, 9.892, 1.112], [8.013, 0.921, 1.244], [5.688, 5.397, 7.715], [8.993, 4.731, 2.876], [2.046, 3.353, 8.881], [2.296, 6.661, 6.035], [3.577, 10.189, 2.81], [9.721, 10.252, 8.533], [2.895, 8.924, 6.789], [6.608, 10.399, 3.546], [6.998, 7.112, 5.807], [2.839, 2.997, 1.912], [3.298, 1.27, 5.723], [8.318, 6.021, 0.387], [4.9, 2.755, 7.524], [8.433, 8.716, 1.819], [10.407, 6.981, 2.126], [0.684, 7.597, 8.157], [2.415, 4.028, 4.709], [5.109, 10.496, 6.732], [0.53, 5.001, 7.07], [5.768, 7.753, 8.189], [8.261, 1.041, 6.136], [5.346, 1.78, 2.054], [0.321, 2.068, 0.716], [3.11, 0.842, 8.417], [3.094, 0.903, 0.486], [8.548, 6.09, 8.148], [6.914, 3.753, 1.265], [5.206, 5.708, 10.553], [7.157, 3.913, 9.269]], "O": [[4.03, 5.284, 2.602], [0.221, 10.253, 1.835], [2.221, 7.876, 2.05], [3.812, 8.082, 4.357], [7.163, 0.401, 8.676], [8.852, 8.977, 4.477], [9.686, 7.286, 6.161], [7.48, 8.358, 9.968], [3.316, 6.668, 8.616], [7.774, 9.189, 6.836], [1.374, 9.764, 9.783], [4.689, 7.701, 1.889], [6.539, 6.052, 2.421], [1.617, 6.038, 10.574], [9.74, 2.74, 7.848], [7.425, 3.558, 6.661], [0.247, 5.684, 4.583], [5.91, 1.942, 5.068], [3.968, 9.247, 9.673], [1.172, 2.499, 6.491], [1.208, 8.781, 4.447], [10.02, 4.405, 9.763], [9.51, 3.37, 5.275], [1.263, 1.673, 3.959], [10.007, 8.246, 10.338]], "Si": [[2.071, 2.343, 5.176], [8.315, 10.55, 7.61], [5.141, 0.11, 2.445], [0.122, 8.966, 9.044], [0.711, 3.414, 7.742], [7.371, 9.992, 1.933], [3.572, 8.528, 2.713], [4.047, 2.194, 1.002], [2.418, 8.171, 5.254], [5.076, 6.168, 1.69], [8.775, 3.461, 3.894], [7.727, 5.188, 1.74], [5.922, 4.061, 10.443], [4.885, 6.39, 8.916], [1.452, 5.25, 5.595], [10.48, 5.584, 3.038], [7.017, 2.17, 1.905], [2.292, 7.402, 7.61], [3.351, 0.01, 6.945], [3.6, 2.514, 8.732], [8.763, 2.626, 6.564], [6.955, 6.561, 7.44], [7.209, 1.043, 4.641], [10.138, 6.422, 7.458], [2.885, 10.427, 9.803], [2.756, 4.307, 2.974], [8.38, 8.112, 5.722], [1.371, 6.631, 1.431], [8.576, 7.773, 0.41], [4.909, 1.595, 6.245], [8.529, 5.03, 9.538], [6.267, 3.802, 7.768]], "Zr": [[1.173, 3.917, 0.148], [9.774, 0.543, 0.235], [5.406, 8.56, 6.252], [1.703, 1.087, 2.087], [5.996, 9.585, 9.643], [10.23, 8.782, 3.065]]}}, "structure_relaxed_by_dft": {"cubic_cell_side_angstrom": 10.577, "positions_angstrom": {"N": [[4.596, 2.974, 10.146], [7.807, 2.229, 3.488], [1.353, 5.048, 2.306], [5.879, 9.883, 1.106], [8.007, 0.912, 1.243], [5.693, 5.388, 7.716], [8.982, 4.727, 2.882], [2.041, 3.349, 8.888], [2.293, 6.659, 6.028], [3.568, 10.189, 2.809], [9.711, 10.252, 8.54], [2.911, 8.912, 6.784], [6.605, 10.388, 3.538], [6.989, 7.121, 5.805], [2.835, 2.99, 1.916], [3.3, 1.271, 5.715], [8.319, 6.014, 0.388], [4.902, 2.754, 7.519], [8.431, 8.701, 1.818], [10.398, 6.97, 2.14], [0.684, 7.601, 8.151], [2.418, 4.022, 4.71], [5.112, 10.491, 6.713], [0.527, 5.002, 7.073], [5.756, 7.754, 8.183], [8.258, 1.036, 6.131], [5.339, 1.776, 2.049], [0.294, 2.1, 0.751], [3.105, 0.841, 8.416], [3.075, 0.918, 0.486], [8.543, 6.091, 8.143], [6.909, 3.748, 1.265], [5.211, 5.708, 10.544], [7.166, 3.905, 9.26]], "O": [[4.03, 5.278, 2.597], [0.227, 10.253, 1.821], [2.205, 7.881, 2.057], [3.816, 8.073, 4.349], [7.148, 0.408, 8.673], [8.847, 8.993, 4.475], [9.683, 7.297, 6.156], [7.485, 8.358, 9.949], [3.314, 6.645, 8.601], [7.761, 9.191, 6.835], [1.369, 9.766, 9.79], [4.672, 7.701, 1.878], [6.536, 6.053, 2.423], [1.616, 6.038, 10.574], [9.735, 2.731, 7.847], [7.438, 3.567, 6.65], [0.248, 5.671, 4.588], [5.91, 1.949, 5.059], [3.962, 9.242, 9.665], [1.177, 2.498, 6.505], [1.219, 8.796, 4.442], [10.034, 4.403, 9.738], [9.525, 3.343, 5.265], [1.247, 1.676, 3.97], [10.007, 8.232, 10.335]], "Si": [[2.071, 2.344, 5.185], [8.312, 10.549, 7.612], [5.132, 0.105, 2.443], [0.122, 8.964, 9.044], [0.707, 3.419, 7.753], [7.365, 9.972, 1.927], [3.563, 8.529, 2.711], [4.044, 2.196, 1.0], [2.421, 8.167, 5.25], [5.071, 6.169, 1.685], [8.784, 3.44, 3.886], [7.722, 5.183, 1.742], [5.926, 4.059, 10.432], [4.887, 6.389, 8.907], [1.454, 5.24, 5.601], [10.474, 5.574, 3.045], [7.012, 2.16, 1.898], [2.291, 7.396, 7.607], [3.358, 0.013, 6.946], [3.59, 2.517, 8.728], [8.766, 2.62, 6.558], [6.952, 6.56, 7.435], [7.204, 1.038, 4.634], [10.135, 6.426, 7.454], [2.879, 10.428, 9.803], [2.762, 4.3, 2.978], [8.372, 8.116, 5.715], [1.363, 6.629, 1.439], [8.571, 7.766, 0.405], [4.911, 1.6, 6.236], [8.531, 5.026, 9.529], [6.274, 3.795, 7.759]], "Zr": [[1.178, 3.915, 0.163], [9.763, 0.558, 0.234], [5.404, 8.556, 6.247], [1.702, 1.081, 2.106], [5.991, 9.575, 9.632], [10.219, 8.778, 3.058]]}}, "run_times": ["melt and quench on the learned potential PET-MAD-S 1.6 (with VASP's single points, to correct its pressure), 6 runs (97 to 105 atoms): 6,334 to 7,183 s each on 4 vCPUs (AMD EPYC).", "r²SCAN+rVV10 relaxation in VASP, 6 runs (97 to 105 atoms): 277 to 836 s each on 16 vCPUs (AMD EPYC).", "r²SCAN response to a field in VASP, 4 runs (97 to 100 atoms): 1,134 to 1,876 s each on 16 vCPUs (AMD EPYC).", "r²SCAN+rVV10 force constants in VASP, 4 runs (97 to 100 atoms): 482 to 696 s each on 16 vCPUs (AMD EPYC).", "r²SCAN+rVV10 elastic constants in VASP, 6 runs (97 to 105 atoms): 414 to 999 s each on 16 vCPUs (AMD EPYC).", "HSE06 levels in VASP, 4 runs (97 to 100 atoms): 110 to 177 s each on 16 vCPUs (AMD EPYC).", "r²SCAN optical spectrum in VASP, 4 runs (97 to 100 atoms): 297 to 399 s each on 16 vCPUs (AMD EPYC, Intel Xeon)."]}